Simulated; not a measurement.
{"step": "Mo((CH3)3CN)2(N(CH3)2)2* → Mo((CH3)3CN)2(CH3NCH2)(N(CH3)2)* + H*", "covered_by": "CH3*, 9 in the cell, or 5.4 a nm²", "face": "Mo(321)", "about": "Part of a network of reactions for the thermal atomic layer deposition of Mo on itself. The slab was cut from the crystal at rev-vdW-DF2's lattice (a = 3.149 Å), and is 8.2 Å thick, with its lowest 45% of atoms held. It has narrow (110) terraces, between close-packed steps. In rev-vdW-DF2's tests of this slab with Cl, CO and an adatom, a finer k-mesh than the energies' moved an energy of adsorption by up to 0.02 eV (0.9%), a wider cell (where the site was the same) by 0.010 eV (0.5%), and more held layers by 0.007 eV (0.4%), where the percentages are of those energies' mean size.", "method": "Plane-wave PAW DFT in our DFT code. rev-vdW-DF2 made the structures and vibrations, from starts that learned potentials proposed, and r²SCAN+rVV10, optB88-vdW and RPBE are single points on those structures. optB88-vdW is close kin to rev-vdW-DF2, so their agreement shows little. RPBE has no dispersion, so it binds large fragments too weakly, to the slab and to each other. A star marks what is adsorbed. Energies are electronic, with no zero-point energy unless they say so. PET-MAD ran with D3 dispersion. The slab is Mo99, with its lowest 45 atoms held, in a cell of 1.67 nm² by 27.5 Å, with a dipole correction. Its k-mesh is 2×2 shifted for structures and 2×2 shifted for energies, which are extrapolated from a Gaussian smearing of 0.2 eV. Each energy had a search for lower electronic states. rev-vdW-DF2's also tested for a magnet, and the other methods have spin only where it found one. In a bond or a structure the slab's atoms are marked (s) and the layer's (l), and z is from the slab's highest atom under the layer alone. Atoms count as bonded within 1.22 times the sum of their covalent radii plus 0.1 Å, and hollows of different stacking aren't told apart. Wavenumbers are with the slab held still, so by the reduced mass the stretch of a bond to one of its atoms is too low, by up to about half where that atom is much the lighter. The layer is held still too, so the stretch of a heavy atom's bond to one of its light atoms can be several times too low. The layer's copies are spectators, and whatever the equation names is added to them. Every structure has that same count, which stay whole on the slab but are arranged anew, and its energy is taken against the layer alone, as its own search arranged it, which needn't be the lowest way. What is added can squeeze the spectators into the rest of a small cell, which can cost more than on a wide face at this coverage. Only a metal atom that is added, bare or in a complex, may bond to spectators, and not if one of its ligands is their like. Any other bond to one counts as another species, and so as another step. Whether such a layer would form, or last at a process's temperature, isn't tested here. Each reactant and product is at its lowest found, in a cell of its own with the whole layer. But Mo((CH3)3CN)2(N(CH3)2)2* was sought by landing the free molecule, so a lower form may lie behind a barrier. A path may pass through such a form, and the values still count from the given one.", "the_layer_alone_in_rev-vdW-DF2": {"copies_by_their_bonds": {"C to 2 Mo": 5, "C to 3 Mo": 3, "C to 3 Mo; H to 1 Mo": 1}}, "search": "The learned potential PET-MAD began 18 scans and 40 guesses with the bonds half made, tried tops in 80 further arrangements of the spectators, and refined the lowest. Another search began from a low pose of Mo((CH3)3CN)2(N(CH3)2)2* that DFT had relaxed. DFT tried only the lowest few paths, and a lower one may exist. Moves between sites, of the spectators too, are taken to be faster than the step.", "known_errors": ["Against 15 barriers of small molecules on Ru, Rh, Ir and NiAl, derived from measurements (three are those of functionals that match molecular beams, one of them RPBE), the mean absolute error was 0.41 eV (46% of the mean size) in rev-vdW-DF2, 0.50 (55%) in r²SCAN+rVV10, 0.35 (39%) in optB88-vdW and 0.16 (18%) in RPBE. On average rev-vdW-DF2 put the 7 from the gas 0.56 eV (77%) too low, the 5 splittings on the surface 0.29 eV (31%) too low and the 3 recombinations 0.28 eV (22%) too high. In rev-vdW-DF2, 29 differences between them of over 0.2 eV (0.87 on average) were 58% off, and 86% had the right sign. So rev-vdW-DF2 missed our pass mark (0.2 eV and 25%, with differences under 50% off and 85% right in sign). RPBE met it. Trends between faces are barely tested. No measured case had a halogen, a precursor or a large ligand, or was on Mo or a silicide.", "In all 26 whole reactions that were checked against tabulated enthalpies (of metal halides, carbonyls and RuO₄), all four methods put the way from the gaseous precursor to the film too far uphill, by a mean 1.6 to 1.9 eV a molecule (47% to 57% of the mean size). Their spread doesn't show this error, and how it's shared among the steps is unknown.", "That check is of clean faces. Among spectators only two values were checked, water's binding among O on Ru and CO's barrier to burning among O on Rh (with 0.44 of a layer, against the measured 0.5), and the mean absolute error was 0.18 eV (20% of the mean size) in rev-vdW-DF2, 0.33 (37%) in r²SCAN+rVV10, 0.18 (21%) in optB88-vdW and 0.27 (30%) in RPBE. These are too few for a pass.", "A lower arrangement may exist. A fragment that is no step's reactant has seldom had such a start.", "Of 161 random states and tops on covered faces, a search twice as long from another seed found one lower by over 0.1 eV for 29 (18%), by 1.12 eV at most, and only a higher one for 25. It found one for 1 of the 2 that had none.", "In 14 random cases with no spin in the narrower cells, VASP's r²SCAN+rVV10 gave the saddles' heights over their two ends within 0.008 eV of this program's on average (1.0% of their mean size), and 0.04 eV at worst."], "outcome": "The top is a saddle that was converged on DFT's forces, with a negative curvature along its mode. DFT relaxations from its two sides gave the structures before and after it. Those could stop at 0.05 eV/Å, so either may be a shelf and no true minimum.", "top_above_the_reactants_eV": {"covered": {"rev-vdW-DF2": 0.63, "r²SCAN+rVV10": 0.65, "optB88-vdW": 0.74, "RPBE": 0.66, "range": "0.11 eV, 16% of their mean size (0.11 eV without RPBE)"}, "clean": {"rev-vdW-DF2": 0.54, "r²SCAN+rVV10": 0.57, "optB88-vdW": 0.64, "RPBE": 0.61}}, "top_above_the_free_molecule_eV": {"covered": {"rev-vdW-DF2": -1.08, "r²SCAN+rVV10": -1.64, "optB88-vdW": -1.04, "RPBE": 4.39, "range": "6.03 eV, 296% of their mean size (0.60 eV without RPBE)", "signs": "differ, but only by RPBE's"}, "clean": {"rev-vdW-DF2": -4.43, "r²SCAN+rVV10": -5.14, "optB88-vdW": -4.33, "RPBE": -0.12}}, "rise_of_the_top_from_the_clean_face_eV": {"rev-vdW-DF2": 3.35, "r²SCAN+rVV10": 3.51, "optB88-vdW": 3.29, "RPBE": 4.51, "range": "1.22 eV, 33% of their mean size (0.22 eV without RPBE)", "signs": "agree"}, "entrance": "PET-MAD pressed the molecule through the layer onto the slab and lifted it off in several ways, and DFT relaxed only the highest point of the lowest one or two, with the height of its centre held and springs that keep its bonds from stretching far, which can raise it. A point whose layer then moved by over 0.8 Å is passed over, so the easiest way in may be lower. It lay 5.1 Å from the slab, and at -0.15 eV against the free molecule in rev-vdW-DF2. So no clear barrier over the gas was seen, but the potential may hide one further in.", "rates": {"about": "By transition-state theory, at kT/h over the highest in free energy of the top and the two sides, with no tunnelling, diffusion or count of equivalent paths. Where two fragments meet, a constant is per site, and is to be multiplied by both coverages. The adsorbate's atoms vibrate harmonically on a rigid slab, with imaginary modes and those under 50 cm⁻¹ raised to that, which understates the entropy of what is loosely bound. They leave out the layer's own vibrations and the entropy of its arrangements. The products apart have no energy here, so no rise to them is counted.", "°C": [200, 300, 400], "forward": {"rev-vdW-DF2_zero_point_change_to_the_top_eV": -0.18, "rev-vdW-DF2_prefactor_over_the_top_at_300_°C_per_s": "1.6e+13", "log10_rate_constant_per_s": {"rev-vdW-DF2": [8.3, 9.2, 9.9], "r²SCAN+rVV10": [8.0, 9.0, 9.7], "optB88-vdW": [7.2, 8.3, 9.1], "RPBE": [8.0, 9.0, 9.7], "range": [1.1, 0.9, 0.8], "range_without_RPBE": [1.1, 0.9, 0.8]}}, "from_the_gas": {"about": "Of an ideal gas that is trapped at every collision, and then either leaves or takes this step, on 15 sites a nm². It assumes a free way to where the path begins, which may be a ready hole in the layer, so the real chance may be orders of magnitude lower.", "collisions_per_site_and_s_at_10_Pa": [4500.0, 4100.0, 3700.0], "log10_chance_per_collision_if_the_way_in_is_free": {"rev-vdW-DF2": [-0.1, -1.3, -2.8], "r²SCAN+rVV10": [0.0, 0.0, 0.0], "optB88-vdW": [-0.2, -1.7, -3.0], "RPBE": [-57.4, -49.4, -43.7], "range": [57.4, 49.4, 43.7], "range_without_RPBE": [0.2, 1.7, 3.0]}}}, "in_rev-vdW-DF2": {"apart": {"Mo((CH3)3CN)2(N(CH3)2)2*": "Mo to 3 Mo; N to 2 Mo (×2); N to 1 Mo"}, "along_the_path": {"before": {"eV_against_the_top_on_the_structures_mesh": -0.64, "parting_C30–H32_Å": 1.12, "bonded": "Mo to 3 Mo; N to 2 Mo (×2); N to 1 Mo"}, "top": {"eV_against_the_top_on_the_structures_mesh": 0.0, "parting_C30–H32_Å": 1.48, "bonded": "Mo to 3 Mo; N to 2 Mo (×2); C to 1 Mo; H to 3 Mo; N to 1 Mo"}, "after": {"eV_against_the_top_on_the_structures_mesh": -1.14, "parting_C30–H32_Å": 2.45, "bonded": "Mo to 4 Mo; N to 2 Mo (×2); C to 2 Mo; H to 3 Mo; N to 1 Mo"}}, "at_the_top": {"bonds_to_the_slab_Å": {"Mo1–Mo(s)": [2.51, 2.7, 3.03], "N15–Mo(s)": [2.06, 2.37], "N29–Mo(s)": [2.07, 2.18], "C30–Mo(s)": [2.46], "H32–Mo(s)": [1.96, 2.02, 2.15], "N34–Mo(s)": [2.28]}, "own_bonds_Å": {"C2–C6": 1.53, "C6–C7": 1.53, "C6–C11": 1.54, "Mo1–N15": 2.13, "C6–N15": 1.52, "C16–C20": 1.54, "C20–C21": 1.53, "C20–C25": 1.55, "Mo1–N29": 2.17, "C20–N29": 1.51, "Mo1–N34": 2.15, "C30–N34": 1.4, "N34–C35": 1.46, "Mo1–N43": 2.0, "C39–N43": 1.44, "N43–C44": 1.46}, "bader_charge_e": -1.74, "bader_charges_e": {"Mo1": 1.24, "C2": 0.01, "C6": 0.32, "C7": 0.01, "C11": 0.01, "N15": -1.16, "C16": 0.01, "C20": 0.33, "C21": -0.04, "C25": 0.02, "N29": -1.18, "C30": 0.23, "N34": -1.14, "C35": 0.34, "C39": 0.33, "N43": -1.07, "C44": 0.32}, "work_function_eV": {"the_layer_alone": 3.74, "with_it": 3.19}, "wavenumbers_cm-1": "710i 68 76 79 89 100 107 115 121 140 146 155 168 181 185 185 192 200 204 215 230 240 242 251 259 261 274 294 300 313 316 320 336 348 353 368 382 407 419 423 429 491 491 498 521 525 547 567 587 699 745 756 831 847 891 893 895 907 921 926 940 944 987 991 1001 1003 1007 1009 1027 1050 1065 1086 1099 1133 1139 1154 1178 1182 1189 1193 1206 1214 1217 1298 1325 1331 1335 1339 1362 1368 1374 1381 1387 1397 1403 1405 1413 1417 1420 1424 1424 1427 1434 1436 1438 1440 1446 1449 1451 1457 1468 1475 2832 2847 2861 2891 2892 2899 2912 2915 2939 2943 2949 2952 2958 2964 2965 2966 3006 3011 3015 3019 3021 3036 3041 3059 3063 3066 3081 3083 3100", "to_the_nearest_spectators_Å": ["H40–H(l) 1.81", "H37–H(l) 1.85", "H31–H(l) 1.98"], "structure_Å": "Mo1 0.00 0.00 1.66; C2 0.47 1.93 4.34; H3 0.80 0.89 4.34; H4 -0.62 1.97 4.40; H5 0.86 2.41 5.25; C6 1.00 2.69 3.12; C7 2.53 2.73 3.25; H8 2.95 3.34 2.43; H9 2.83 3.19 4.20; H10 2.97 1.72 3.18; C11 0.53 4.14 3.23; H12 -0.56 4.25 3.16; H13 0.84 4.55 4.21; H14 0.99 4.77 2.46; N15 0.68 2.02 1.79; C16 -2.94 2.58 3.19; H17 -3.43 3.12 2.37; H18 -3.53 2.77 4.10; H19 -1.94 3.00 3.35; C20 -2.90 1.07 2.91; C21 -4.35 0.68 2.60; H22 -5.02 0.94 3.43; H23 -4.45 -0.41 2.44; H24 -4.73 1.21 1.70; C25 -2.48 0.31 4.19; H26 -1.41 0.04 4.17; H27 -3.05 -0.62 4.31; H28 -2.65 0.92 5.08; N29 -2.05 0.71 1.71; C30 -0.11 -2.94 1.21; H31 -0.41 -3.94 1.55; H32 -0.47 -3.43 -0.14; H33 0.95 -2.73 1.26; N34 -0.97 -1.92 1.64; C35 -1.98 -2.39 2.59; H36 -2.89 -1.79 2.50; H37 -2.22 -3.44 2.41; H38 -1.60 -2.32 3.62; C39 2.96 -0.73 2.52; H40 3.19 -0.10 1.65; H41 3.36 -1.74 2.29; H42 3.48 -0.36 3.42; N43 1.53 -0.79 2.69; C44 1.21 -1.57 3.87; H45 1.74 -1.17 4.76; H46 0.14 -1.56 4.10; H47 1.53 -2.63 3.77; Mo(s) -1.14 -1.65 -0.61; Mo(s) 1.18 -0.24 -0.76; Mo(s) -0.96 1.72 0.11; Mo(s) 1.64 2.61 0.06; Mo(s) -3.10 0.10 0.04; Mo(s) -1.43 -4.67 -1.62; Mo(s) 0.95 -3.28 -1.57; H(l) 4.54 1.07 1.35; H(l) -3.54 -3.57 1.12; H(l) 1.16 -4.82 2.38"}}, "notes": ["In RPBE the reactant lies above the free molecule at this structure, so barriers and rates from that state mean little there."], "doubts": ["Some of these results are doubtful; see the notes after them."], "notes_on_the_results": {"doubts": ["In rev-vdW-DF2 1 of 7 starts of Mo((CH3)3CN)2(N(CH3)2)2* didn't stay as they were. The lowest of those became Mo((CH3)3CN)(N(CH3)2)2* + (CH3)3CN*, 0.29 eV above the given state, which may be short-lived.", "In rev-vdW-DF2 3 of 7 starts of Mo((CH3)3CN)2(N(CH3)2)2* on the clean face didn't stay as they were. The lowest of those became Mo((CH3)3CN)2(N(CH3)2)* + N(CH3)2*, 1.67 eV below the given state, which may be short-lived."]}, "run_times": ["a search for a fragment's layers with the learned potential PET-MAD (207 atoms): 4,960 s on 16 vCPUs (AMD EPYC).", "anneals by molecular dynamics, and relaxations with a learned potential, and not DFT (135 atoms): 32 s on one shared H100.", "relaxations with a learned potential, and not DFT (135 atoms): 1 s on one shared H100.", "rev-vdW-DF2 relaxation of a slab in our DFT code, 5 runs (135 atoms): 162 to 387 s each on 16 vCPUs (AMD EPYC, Intel Xeon).", "rev-vdW-DF2 single point on a slab in our DFT code, with a search for lower electronic states, 4 runs (135 to 182 atoms): 81 to 1,655 s each on 16 vCPUs (AMD EPYC, Intel Xeon).", "a search for a fragment's poses with the learned potential PET-MAD (146 atoms): 4,624 s on 16 vCPUs (Intel Xeon).", "a search for a step's saddles with the learned potential PET-MAD, 3 runs (146 to 182 atoms): 1,628 to 2,643 s each on 16 vCPUs (AMD EPYC, Intel Xeon).", "a search for a fragment's poses among spectators with the learned potential PET-MAD (182 atoms): 2,999 s on 16 vCPUs (Intel Xeon).", "rev-vdW-DF2 search for a saddle and its ends in our DFT code, with the learned potential PET-MAD choosing the steps, 2 runs (182 atoms): 2,486 to 12,261 s each on 16 vCPUs (AMD EPYC, Intel Xeon).", "r²SCAN+rVV10 single point on a slab in our DFT code, with a search for lower electronic states, 2 runs (135 to 182 atoms): 310 to 378 s each on 16 vCPUs (AMD EPYC, Intel Xeon).", "optB88-vdW single point on a slab in our DFT code, with a search for lower electronic states, 2 runs (135 to 182 atoms): 119 to 135 s each on 16 vCPUs (AMD EPYC, Intel Xeon).", "RPBE single point on a slab in our DFT code, with a search for lower electronic states, 2 runs (135 to 182 atoms): 73 to 90 s each on 16 vCPUs (AMD EPYC, Intel Xeon).", "rev-vdW-DF2 force constants of an adsorbate by finite differences in our DFT code, 8 runs (182 atoms): 1,245 to 2,644 s each on 16 vCPUs (AMD EPYC, Intel Xeon)."]}